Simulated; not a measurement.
{"formula": "CsLiCN2", "space_group": "P2/c", "property": "point defect", "of": {"defect": "Si on N's site"}, "method": {"name": "r²SCAN supercell at one k-point, searched from several starting structures in PBEsol, relaxed in VASP, given its energies by single points in our DFT code, corrected for its size, and set against HSE06's band edges", "program": "VASP 6.6.1 for the supercells' structures, with our DFT code for their energies, our DFT code for the band edges and the permittivity, and pydefect 0.10.1 for the correction", "known_error": "Twenty-four acceptors' levels were 0.26 eV from measured ones on average, and mostly too deep, and localised holes were up to 0.8 eV too deep; formation energies were 0.5 eV off for Schottky and Frenkel pairs, nearly all in halides, and a like calculation of neutral oxygen vacancies was 0.8 eV off. All those tests but the oxygen vacancies' had VASP's energies for the supercells, and not our DFT code's. The cells weren't relaxed again in our DFT code, which would usually change the energies only slightly."}, "notes": ["Charges from +3 to −1 were calculated, in a supercell of 60 atoms whose images lie 10.2 Å apart. There, at one mean-value k-point, away from Γ, VASP relaxed 13 defect structures with PBEsol, and then, with r²SCAN, the best at each charge that the defect held. A relaxation stops, often at its first step in the second functional, once it is predicted to gain under 4 meV more in the first or 8 meV in the second, and that gain is counted. One that runs out of steps may have up to 50 meV left. The size correction (after Kumagai and Oba) uses a static permittivity of 9 to 49 by axis.", "The remaining notes are on the crystal's structure and ground state.", "The gap in r²SCAN is typically 20 to 30% too narrow, by our tests."], "caution": "Some of these results are doubtful; see the notes after them.", "structure": {"cell": {"a": 6.224, "b": 4.709, "c": 5.969, "beta": 112.86}, "sites": [["Cs", "2e", 0, 0.2414, 0.25], ["Li", "2f", 0.5, 0.9938, 0.25], ["C", "2b", 0.5, 0.5, 0], ["N", "4g", 0.377, 0.2849, 0.9515]], "relaxed_in": "r²SCAN", "starting_structure": "a calculated one from the Alexandria database"}, "values": {"host_band_gap_eV": 4.01, "stable_charges": [3, 2, 1, 0, -1], "further_charges_may_be_stable": true, "transition_levels": [{"charges": "+3/+2", "above_valence_band_eV": 1.2, "below_conduction_band_eV": 2.82}, {"charges": "+2/+1", "above_valence_band_eV": 1.26, "below_conduction_band_eV": 2.76}, {"charges": "+1/0", "above_valence_band_eV": null, "below_conduction_band_eV": null}, {"charges": "0/-1", "above_valence_band_eV": 2.56, "below_conduction_band_eV": 1.46, "kind": "hole localised at the defect"}], "formation_energy_with_fermi_level_at_valence_band_top_eV": {"+3": null, "+2": null, "+1": null, "0": 4.23, "-1": 6.79}, "formation_energy_with_fermi_level_in_mid_gap_eV": null, "growth_for_these_energies": {"favours_the_defect": "most", "chemical_potentials_from_elements_at_0_K_eV": {"Si": -1.85, "N": -1.37}, "in_equilibrium_with": ["the phases into which the crystal would decompose, in its place", "elemental Cs", "solid Cs₂CN₂ from the Materials Project", "solid Li₂CN₂ from the Materials Project", "solid CsC₈ from the Materials Project", "solid Li₂SiN₂ from our own calculations"]}, "unpaired_electrons": {"+3": null, "+2": null, "+1": null, "0": 1, "-1": 0}}, "ground_state": {"method": "r²SCAN", "program": "our DFT code", "energy_above_hull_meV_per_atom": 51, "magnetic_order": "none"}, "notes_on_the_results": {"notes": ["Aligned by the mean electrostatic potential, HSE06's valence-band top lies 0.50 eV below r²SCAN's, and its conduction-band bottom 0.13 eV above r²SCAN's, whose gap is 3.38 eV with the supercell's settings. Unless it is said below, a deep level stays put while those edges move, so its depth changes by that edge's shift.", "The formation energies and levels are from single points in our DFT code with r²SCAN, at the same k-point, on the structures that VASP relaxed: the perfect cell's and the defect's at charges of +3, +2, +1, 0 and −1, and also as the trapped hole distorts it. The elements' energies are our DFT code's too, as the chemical potentials are. The structures, the spins, the orbitals that decide which states count and the relaxation that follows a capture are VASP's. So are r²SCAN's own gap and band edges above, and the energy by which the perfect crystal traps a carrier, which therefore compares only roughly with the energies here.", "The level (+1/0) isn't settled, since if the localised hole comes out too deep, it comes out too near the valence band. At the level (0/−1) the hole is localised on and around one Si (one with 1 C, 5 Cs and 2 Li neighbours). Its energy is taken from the orbital that it empties, in the distorted cell with that orbital filled, since r²SCAN would spread it out, and moves with the valence-band top from r²SCAN to HSE06. In our tests holes that spread this far over their neighbours came out 0.2 to 0.3 eV too deep in a cell of the usual size.", "At a charge of −1, it has 1 C at 1.74 Å and 2 Li at 2.50 to 2.57 Å, where N had 1 C at 1.23 Å and 2 Li at 2.11 to 2.14 Å, and lies 0.3 Å off the site. At a charge of +1, it has 1 C at 1.83 Å, 1 N at 1.92 Å and 2 Li at 2.42 to 2.45 Å, where N had 1 C at 1.23 Å and 2 Li at 2.11 to 2.14 Å, and lies 0.5 Å off the site, and one N atom has moved 0.8 Å towards the defect's site. At a charge of +2, with one unpaired electron and 61% of the atoms' spin on one Si and one N, it has 1 N at 1.81 Å and 1 C at 1.83 Å, where N had 1 C at 1.23 Å, and lies 0.4 Å off the site, and one N atom has moved 2.0 Å towards the defect's site. At a charge of +3, it has 2 N at 1.82 Å and 1 C at 1.90 Å, where N had 1 C at 1.23 Å, and lies 0.4 Å off the site, and one N atom has moved 1.3 Å towards the defect's site. At a charge of 0 the defect has the localised hole. 37% of its orbital is on one Si, with 22% on one N, 7% on one Cs and 7% on one C nearby. The Si's bond to C, of 1.74 Å, lengthens by 0.02 Å, its 2 bonds to Li, of 2.50 to 2.57 Å, lengthen by 0.03 Å, and its 5 bonds to Cs, of 3.26 to 3.78 Å, change by between −0.04 and +0.07 Å. Farther out, one N at 3.43 Å moves most, by 0.20 Å inwards.", "These energies put the crystal 51 meV per atom above its competing phases of other formulas, so it is taken as level with them, which narrows the chemical potentials' range or fixes them.", "The following capture's numbers are only for information, and aren't settled, since the carrier is loosely trapped, and in GaN such a one's emission came out 0.8 eV too low. At a charge of 0 the defect can capture an electron from the conduction-band bottom, which frees 1.46 eV. The atoms then move, by 3.6 amu^½ Å in mass-weighted distance, and give 0.73 eV to phonons, so the emission peaks at 0.72 eV. Of that relaxation, 0.44 eV is the correction for the cell's size, mostly for the ions' polarisation beyond it. The motion and its forces are only those within the cell. By the forces that set off that motion, the phonons' mean energy is 83 meV, and so the Huang–Rhys factor is 8.8. That makes the band 0.58 eV wide at half its height in the cold, and 0.60 eV at 300 K. The two states' parabolas cross 0.18 eV up, which is the classical barrier to capture without light. Any error in HSE06's gap passes into these energies.", "By this method a hole also traps itself in the perfect crystal, by 0.39 eV, so no more than the rest of its depth binds it to the defect.", "N₂ is taken as no richer than at 1000 K and 1 bar, and all else is at 0 K. No growth is in equilibrium with so unstable a crystal. Its own atoms' chemical potentials are on average 0.05 eV higher than those that are used, and one element's may be many times that, which would shift the formation energies, but not the levels. The supercell's shape and volume were held, and the strain around this Si reaches its images, so the formation energies may be too high or too low.", "The size correction reaches 1.8 eV, so the energy at a charge of +3 is less sure. The charge +2 came out stable by no more than this method's error, so it may not be stable at all. No charge more positive than +3 was calculated, though it may reach one, so a level may be missing, and the formation energy too high. Only the nearest neighbours are listed, so longer bonds may be left out. HSE06 often makes so wide a gap too narrow, by a few tenths of an eV or, in the widest, by over 2 eV, so levels may lie further from one edge or both than is given, and one just inside the true gap may be missed. The edges' error also passes into the formation energies of charged states, and of those with a shallow or localised carrier.", "With two or more holes, this defect may have a lower structure than the search found, since the atoms around it can then bond or move in more ways than were tried. So the values that this is likeliest to change aren't given, and the others are for the structures that were found."]}, "run_times": {"this_property": ["Our DFT code, r²SCAN single point (10 atoms, 60 k-points): 9 s on 4 vCPUs (Intel Xeon).", "Our DFT code, HSE06 single point with band energies (10 atoms, 36 k-points, bands at 5 k-points): 46 s on 16 vCPUs (Intel Xeon).", "Our DFT code, r²SCAN single point with band energies (10 atoms, 126 k-points, bands at 4 k-points): 10 s on 4 vCPUs (Intel Xeon).", "Our DFT code, r²SCAN DFPT Γ-point phonons, permittivity and Born charges with their ground state (10 atoms, 60 k-points, further k-points of its own for the field's response): 19 s on 16 vCPUs (Intel Xeon).", "pydefect, finite-size charge corrections, 21 runs: 2 to 4 s each on 4 vCPUs (AMD EPYC), summing to 65 s.", "Our DFT code, r²SCAN single point, 7 runs (60 atoms, 1 k-point): from 14 s (charged cell) to 42 s (spin-polarised) on 4 vCPUs (Intel Xeon), summing to 2.8 min.", "Our DFT code, r²SCAN single point with band energies (10 atoms, 126 k-points, bands at 16 k-points): 9 s on 4 vCPUs (Intel Xeon).", "Its runs, timed or not, include those on the perfect crystal, and any on an element, but not those behind its hull of competing phases."]}}